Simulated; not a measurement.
{"formula": "TaNb2Pd8", "space_group": "C2/m", "property": "relaxed structure and formation energy", "method": {"name": "r²SCAN", "program": "dft", "known_error": "On alloys and other crystals with few anions or none in our tests, it missed measured formation enthalpies by 0.05 eV per atom and volumes by 1.5% on average. Its competing phases and elements may have used any of our builds. Put on one zero, their energies agreed within 0.13 meV per atom in nine of ten, but about one magnetic run in fifty ended in another state."}, "notes": ["A learned potential took the relaxation's first steps, and DFT finished it. No distortion of lower symmetry was looked for, except any that an order of spins or orbitals brings, so the crystal may be unstable against one.", "The values with spin–orbit coupling rest on a further run, with no atom moved. All the others leave it out.", "The hull is built from a list of measured and predicted phases of these elements, in the same method. Most of those were relaxed by a learned potential and then loosely by DFT, which in a few left the potential's cell as it was.", "In our tests the cohesive energies of 22 transition metals missed by 0.4 eV per atom on average, and a compound carries its elements' errors in proportion.", "The states at the Fermi level are averaged over about 0.1 eV.", "A label such as Pd1 counts that element's sites, in the structure's order.", "The formation energy is relative to bcc Ta, bcc Nb and fcc Pd (ferromagnetic in r²SCAN, unlike the real metal; the moments lower that metal by about 10 meV per Pd atom).", "Our list of phases has no other structure of this formula, so none was compared."], "structure": {"cell": {"a": 14.19, "b": 3.953, "c": 6.404, "beta": 108.13}, "sites": [["Ta", "2a", 0, 0, 0], ["Nb", "4i", 0.2819, 0, 0.3476], ["Pd", "4i", 0.0981, 0, 0.4454], ["Pd", "4i", 0.1796, 0, 0.9109], ["Pd", "4i", 0.3589, 0, 0.8106], ["Pd", "4i", 0.4582, 0, 0.2637]], "relaxed_in": "r²SCAN", "before_relaxation": {"source": "a calculated one from the Alexandria database", "space_group": "C2/m", "cell": {"a": 14.327, "b": 3.987, "c": 6.439, "beta": 107.83}, "sites": [["Ta", "2a", 0, 0, 0], ["Nb", "4i", 0.2812, 0, 0.3492], ["Pd", "4i", 0.0974, 0, 0.4453], ["Pd", "4i", 0.1797, 0, 0.9107], ["Pd", "4i", 0.3595, 0, 0.8112], ["Pd", "4i", 0.4578, 0, 0.2641]]}}, "values": {"formation_energy_eV_per_atom": -0.377, "energy_above_hull_meV_per_atom": 77, "cohesive_energy_eV_per_atom": 5.25, "band_gap_eV": 0.0, "states_at_fermi_level_per_eV_per_atom": 0.69, "unenhanced_sommerfeld_coefficient_mJ_per_K2_per_mol_of_atoms": 1.64, "density_g_per_cm3": 11.85, "volume_Å3_per_atom": 15.52, "magnetic_order": "none", "formation_energy_with_spin_orbit_eV_per_atom": -0.377, "band_gap_with_spin_orbit_eV": 0.0, "states_at_fermi_level_with_spin_orbit_per_eV_per_atom": 0.69, "dimensions_of_bonding": 3, "is_polar": false, "nearest_neighbours_Å": {"Nb–Pd": 2.68, "Pd–Pd": 2.76, "Ta–Pd": 2.76}, "neighbours": {"Ta": "12 Pd (2 at 2.76, 6 at 2.78 and 4 at 2.81 Å) [cuboctahedron]", "Nb": "10 Pd at 2.68 to 2.87 Å and 2 Nb at 3.10 Å [cuboctahedron]", "Pd1": "3 Nb (2 at 2.68 and 1 at 2.87 Å), 8 Pd at 2.76 to 3.07 Å and 1 Ta at 2.76 Å [cuboctahedron]", "Pd2": "3 Nb (1 at 2.72 and 2 at 2.74 Å), 8 Pd at 2.76 to 2.84 Å and 1 Ta at 2.78 Å [cuboctahedron]", "Pd3": "7 Pd at 2.76 to 2.83 Å, 3 Nb (2 at 2.77 and 1 at 2.82 Å) and 2 Ta at 2.81 Å [cuboctahedron]", "Pd4": "1 Nb at 2.72 Å, 9 Pd at 2.76 to 2.99 Å and 2 Ta at 2.78 Å [cuboctahedron]"}, "shortest_distances_of_other_pairs_Å": {"Ta–Nb": 3.93, "Ta–Ta": 3.95}, "lowest_mixture_of_other_formulas": [{"formula": "NbPd3", "space_group": "Pmmn", "share_of_atoms": 0.364, "formation_energy_eV_per_atom": -0.442, "structure_is_from": "the Materials Project"}, {"formula": "TaPd3", "space_group": "I4/mmm", "share_of_atoms": 0.364, "formation_energy_eV_per_atom": -0.481, "structure_is_from": "the Materials Project"}, {"formula": "NbPd2", "space_group": "Immm", "share_of_atoms": 0.273, "formation_energy_eV_per_atom": -0.436, "structure_is_from": "the Materials Project"}], "energy_above_that_mixture_meV_per_atom": 77}, "notes_on_the_results": {"notes": ["No lower state came from starting with parallel or opposed spins. The first, coarse run had moments, which died in the relaxation."]}, "run_times": {"relaxation_and_ground_state": ["The learned potential PET-MAD, first guess at the structure, which DFT may not use (11 atoms): 13 s on 4 vCPUs (Intel Xeon).", "r²SCAN single point, 5 runs (11 atoms): from 11 s (72 k-points, spin-polarised) to 30 s (240 k-points, light settings) on 4 vCPUs, summing to 94 s.", "r²SCAN single point, 9 runs: from 9 s (11 atoms, 200 k-points, spin-polarised, light settings) to 45 s (22 atoms, 120 k-points, spin-polarised, light settings) on 16 vCPUs (Intel Xeon), summing to 3.9 min.", "r²SCAN relaxation, 2 runs (11 atoms, 240 k-points, spin-polarised, 7 steps): 28 to 30 s each on 16 vCPUs (Intel Xeon).", "r²SCAN single point with band energies (11 atoms, 270 k-points, bands at 348 k-points): 27 s on 16 vCPUs (Intel Xeon).", "r²SCAN single point with density of states (11 atoms, 120 k-points, 960-point k-mesh for the density of states): 16 s on 16 vCPUs (Intel Xeon).", "r²SCAN+SOC single point with density of states (11 atoms, 120 k-points, 960-point k-mesh for the density of states): 74 s on 16 vCPUs (Intel Xeon).", "Together these used 1.9 vCPU-hours."]}}